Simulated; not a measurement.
{"formula": "PtInGa4", "space_group": "P2_1/m", "property": "plasma frequency and Fermi velocity", "method": {"name": "r²SCAN", "program": "The DFT code and BoltzTraP2 26.3.1", "known_error": "In our tests on 28 metals, its plasma frequencies missed the measured ones by 13% in the median and were mostly too high, most of all in the magnets Fe and FeSn, at 1.7 and 2.6 times the measured."}, "notes": ["BoltzTraP2 interpolated the bands from 2002 irreducible k-points. The sums over the Fermi surface are at 300 K, without spin–orbit coupling. The plasma frequency is Drude's, unscreened. All electrons are taken to have one mean free path λ, which isn't calculated. Correlations that make electrons heavier are left out."], "structure": {"cell": {"a": 3.945, "b": 7.931, "c": 7.152, "beta": 97.81}, "sites": [["Pt", "2e", 0.2871, 0.25, 0.5166], ["In", "2e", 0.7036, 0.25, 0.2346], ["Ga", "2a", 0, 0, 0], ["Ga", "2e", 0.3608, 0.25, 0.8698], ["Ga", "4f", 0.2003, 0.5519, 0.3658]], "relaxed_in": "r²SCAN", "starting_structure": "a calculated one from the Alexandria database"}, "values": {"plasma_frequency_eV": 5.8, "rms_fermi_velocity_1e5_m_per_s": 8.98, "resistivity_times_mean_free_path_1e-16_ohm_m2": 14.0, "lowest_plasma_frequency_eV": 4.6, "highest_plasma_frequency_eV": 7.39, "resistivity_times_mean_free_path_along_best_axis_1e-16_ohm_m2": 9.12, "resistivity_times_mean_free_path_along_worst_axis_1e-16_ohm_m2": 22.0}, "ground_state": {"method": "r²SCAN", "program": "dft", "energy_above_hull_meV_per_atom": 76, "magnetic_order": "none"}, "notes_on_the_results": {"notes": ["The plasma frequency is 7.39 eV at 23° from the normal to the bc plane, 5.03 along b and 4.60 at 4° from [10−1], with a root mean square of 5.80. On their own k-mesh, these sums have 0.30 states per eV and atom at the Fermi level.", "The resistivity times λ is 9.12 × 10⁻¹⁶ Ω m² at 22° from the normal to the bc plane, 17.1 along b and 22.0 at 5° from [10−1], with a harmonic mean of 14.0."]}, "run_times": {"this_property": ["r²SCAN single point with band energies, 8 runs (12 atoms, 216 k-points): from 14 s (bands at 320 k-points) to 63 s (bands at 1,001 k-points) on 16 vCPUs, summing to 4.9 min.", "BoltzTraP2, band interpolation and Boltzmann transport, 4 runs (12 atoms, 7 bands): from 13 s (288 irreducible k-points) to 26 s (2,002 irreducible k-points) on 4 vCPUs (Intel Xeon), summing to 69 s.", "Together these used 83 vCPU-minutes."]}}